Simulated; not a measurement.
{"formula": "AgCuAs2O6", "space_group": "C2/c", "property": "Bader charges", "method": {"name": "r²SCAN, with Bader's analysis of the density", "program": "our DFT code", "known_error": "In our tests on over 100 crystals, our DFT code's and VASP's mean charges of an element differed by 0.01 e in the median, and by about 0.3 e at most, in perchlorates, where our DFT code's match a calculation with all the electrons."}, "notes": ["A Bader charge is not an oxidation state: in a salt it's usually smaller, and in an alloy it also counts how the atoms share the space.", "Our own script averages the atoms' charges, and gives any maximum of the density on a bond between two like atoms of a non-metal or metalloid to those atoms.", "The remaining notes are on the crystal's structure and ground state.", "r²SCAN binds monovalent Cu in oxides too weakly against divalent Cu and the metal, by about 0.1 eV for each Cu atom in our test against measurement. So it makes Cu₂O unstable against CuO and Cu, though the real one is stable.", "r²SCAN puts Cu's and Ag's filled d levels too high, so such a compound's gap is typically 0.8 to 1.5 eV too narrow, and can close."], "values": {"mean_charges_e": {"Ag": 0.76, "Cu": 0.81, "As": 2.75, "O": -1.18}, "mean_basin_volumes_Å3": {"Ag": 18.1, "Cu": 14.5, "As": 8.5, "O": 14.9}}, "structure": {"cell": {"a": 10.716, "b": 10.468, "c": 5.182, "beta": 106.85}, "sites": [["Ag", "4e", 0, 0.0991, 0.25], ["Cu", "4e", 0, 0.7402, 0.25], ["As", "8f", 0.2007, 0.4125, 0.2078], ["O", "8f", 0.1198, 0.2787, 0.0983], ["O", "8f", 0.1382, 0.0901, 0.6966], ["O", "8f", 0.1404, 0.4618, 0.4753]], "relaxed_in": "r²SCAN", "starting_structure": "a calculated one from the Alexandria database"}, "ground_state": {"method": "r²SCAN", "program": "our DFT code", "energy_above_hull_meV_per_atom": 97, "magnetic_order": "none"}, "run_times": {"this_property": ["Our DFT code, r²SCAN single point with Bader charges (20 atoms, 144 k-points): 15 s on 16 vCPUs (AMD EPYC)."]}}